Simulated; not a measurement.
{"formula": "RhPoCl", "space_group": "C2/m", "property": "spin–orbit splittings at the band edges", "method": {"name": "r²SCAN with spin–orbit coupling", "program": "dft", "known_error": "In our tests on 11 semiconductors with no atom heavier than tellurium, r²SCAN's split-off energies were typically 5% under the measured ones (in Carrier and Wei, arXiv:cond-mat/0403409), while its gaps are usually too narrow, and its spin splittings have had only one test against measurement (Sakano et al., arXiv:1205.3005)."}, "notes": ["The bands, and so the gap, were made self-consistent with spin–orbit coupling, with no atom moved.", "The crystal has an inversion, which with time reversal keeps every level twofold, so no band's spins are split.", "Coordinates of k are in the reciprocal axes of the conventional cell.", "The remaining notes are on the crystal's structure and ground state.", "Nearly all the compounds of Po from which the hull is built are copies of like elements' compounds, so a missing competing phase is likelier than usual."], "caution": "The crystal's structure or ground state is in some doubt; see the notes after the results.", "values": {"r²SCAN_gap_without_the_coupling_eV": 0.8, "r²SCAN_gap_with_the_coupling_eV": 0.73, "valence_top_at": "near k = (0.99, 0.09, −0.5)", "conduction_bottom_at": "near k = (0.35, 0.27, 0.32)", "valence_spin_splitting_meV": 0, "valence_spin_splitting_coefficient_α_eV_Å": 0, "conduction_spin_splitting_meV": 0, "conduction_spin_splitting_coefficient_α_eV_Å": 0}, "structure": {"cell": {"a": 13.296, "b": 3.745, "c": 6.741, "beta": 120.2}, "sites": [["Rh", "4i", 0.2505, 0, 0.2408], ["Po", "4i", 0.1285, 0, 0.4548], ["Cl", "4i", 0.368, 0, 0.0421]], "relaxed_in": "r²SCAN+rVV10", "starting_structure": "a guess, made by putting other elements into another crystal's structure, with its cell estimated from like compounds, by learned potentials and a fit to DFT's volumes"}, "ground_state": {"method": "r²SCAN+rVV10", "program": "dft", "energy_above_hull_meV_per_atom": 0, "magnetic_order": "none"}, "notes_on_the_results": {"notes": ["Without the coupling, neither edge is a threefold level that lies clear of the other bands, so no split-off energy is given.", "The remaining notes are on the crystal's structure and ground state.", "In our tests on compounds of Rh, Ir, Pd, Pt or Au with oxygen or a halogen, so narrow a gap in r²SCAN+rVV10 was typically 45 to 65% narrower than HSE06's, which may itself be too wide."]}, "run_times": {"this_property": ["r²SCAN single point, 2 runs (6 atoms): 10 s (72 k-points) and 28 s (288 k-points) on 4 vCPUs (Intel Xeon).", "r²SCAN single point with band energies, 3 runs (6 atoms, 144 k-points): from 22 s (bands at 44 k-points) to 48 s (bands at 216 k-points) on 4 vCPUs (Intel Xeon), summing to 96 s.", "r²SCAN+SOC single point with band energies (6 atoms, 96 k-points, with a search for the band edges over many further k-points): 2.4 min on 16 vCPUs (Intel Xeon).", "Together these used 47 vCPU-minutes."]}}